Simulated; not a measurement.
{"formula": "Rb2YbI4", "space_group": "I4/mmm", "property": "refractive index and optical absorption", "method": {"name": "r²SCAN+rVV10 by independent particles, moved to HSE06's gap, without excitons, local fields, phonons or spin–orbit coupling", "program": "dft", "known_error": "We have no test on compounds of ytterbium, and in our tests on 54 other crystals with direct gaps over 1.2 eV, it missed the refractive index measured below the gap by 3% on average."}, "notes": ["The onsets share the error of HSE06's gap. In our tests on two compounds of divalent ytterbium, HSE06's gap without spin–orbit coupling was 0.3 and 0.85 eV narrower than the measured one.", "HSE06 puts ytterbium's filled 4f levels too high, so a gap that starts from them is too narrow, and far too narrow with the coupling.", "The remaining notes are on the crystal's structure and ground state.", "r²SCAN binds trivalent Yb too weakly, by about 0.6 eV for each Yb atom beyond its usual error, and divalent YbCl₂ by 0.4, in our tests against measurement.", "r²SCAN puts ytterbium's filled 4f states too high, so the real gap may be much wider than r²SCAN's.", "With spin–orbit coupling a gap in r²SCAN+rVV10 is usually too narrow, so it needn't be nearer the real one than the gap without."], "caution": "Some of these results are doubtful; see the notes after them.", "structure": {"cell": {"a": 6.011, "c": 18.299}, "sites": [["Rb", "4e", 0, 0, 0.3632], ["Yb", "2a", 0, 0, 0], ["I", "4c", 0, 0.5, 0], ["I", "4e", 0, 0, 0.1685]], "relaxed_in": "r²SCAN+rVV10", "starting_structure": "a calculated one from the Alexandria database"}, "values": {"refractive_index_at_long_wavelengths": 1.73, "electronic_permittivity": 3.01, "refractive_index_at_589_nm": 1.78, "refractive_index_at_589_nm_by_polarisation": {"across c": 1.79, "along c": 1.76}, "birefringence_at_long_wavelengths": 0.021, "birefringence_at_589_nm": 0.034, "abbe_number": 20, "onset_of_direct_absorption_at_1_per_μm_eV": 3.15, "onset_above_band_gap_eV": 0.03, "onset_of_direct_absorption_at_10_per_μm_eV": 4.0, "direct_absorption_at_589_nm_per_μm": 0, "efficiency_of_an_ideal_solar_cell_0.5_μm_thick_by_direct_absorption_percent": 3.0}, "ground_state": {"method": "r²SCAN+rVV10", "program": "dft", "energy_above_hull_meV_per_atom": 59, "magnetic_order": "none"}, "notes_on_the_results": {"notes": ["The shift to HSE06's gap, of 2.13 eV, is probably set by d or f levels. It would then be false for the other transitions, and this spectrum far from the real one.", "Every transition is moved up by 2.13 eV, which makes the least direct gap 3.12 eV, as in HSE06. That is also its band gap.", "The transition across r²SCAN+rVV10's least direct gap, at Γ, is weak: its Kane energy 2|p|²/m is 0.07 eV, as a mean over polarisations (0.10 across c and 0.00 along c). That is summed over the 3 transitions within about 0.03 eV of the lowest. No transition at that point up to 3.0 eV higher has a mean Kane energy of 1 eV.", "Some polarisation reaches 1 per μm at 3.15 eV, and at 3.79 eV all of them do, a spread of 0.65 eV. By axis, it is first reached at 3.15 eV across c and 3.79 eV along c.", "Up to 10 eV, the mean ε₂, smoothed by 0.1 eV, has peaks of 0.42 at 3.3 eV, 1.1 at 4.1 eV and 5.0 at 7.6 eV.", "Sunlight (AM1.5G) offers 1.3 mA/cm² above the band gap of 3.12 eV, of which a film 500 nm thick on a mirror, with no reflection at its front, absorbs 1.2. With only the radiative loss of a perfect absorber with that gap, a film's efficiency would be 3.0%. That is as uncertain as the absorption near the edge.", "The shift exceeds the gap that it corrects, so the strength of the absorption near the edge is uncertain. If p, d or f levels of I form a band edge, spin–orbit coupling mixes them, which can brighten a weak or forbidden transition, though not one that parity forbids, and can shrink the spread between polarisations. r²SCAN+rVV10 misplaces the f levels of Yb, so the transitions from or to them are unreliable.", "Spin–orbit coupling, which is left out, narrows the least direct gap by 0.61 eV, and may move the onsets by as much. The Abbe number would be lower, with the edge so near to blue light. A solar cell's efficiency could be far from this one."]}, "run_times": {"this_property": ["HSE06 single point with band energies (7 atoms, 75 k-points, bands at 4 k-points): 1.9 min on 16 vCPUs (Intel Xeon).", "r²SCAN+rVV10 single point with independent-particle optics (7 atoms, 100 k-points, 50-point k-mesh for the optics, 115 bands, k·p interpolation between the k-points): 89 s on 4 vCPUs (Intel Xeon).", "r²SCAN+rVV10 single point with independent-particle optics (7 atoms, 100 k-points, 1 k-point for the optics, 19 empty bands): 48 s on 4 vCPUs (Intel Xeon).", "Together these used 40 vCPU-minutes."]}}